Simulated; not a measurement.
{"formula": "Sc3NbSn2C2", "space_group": "P3m1", "property": "plasma frequency and Fermi velocity", "method": {"name": "r²SCAN", "program": "The DFT code and BoltzTraP2 26.3.1", "known_error": "In our tests on 28 metals, its plasma frequencies missed the measured ones by 13% in the median and were mostly too high, most of all in the magnets Fe and FeSn, at 1.7 and 2.6 times the measured."}, "notes": ["BoltzTraP2 interpolated the bands from 423 irreducible k-points. The sums over the Fermi surface are at 300 K, without spin–orbit coupling. The plasma frequency is Drude's, unscreened. All electrons are taken to have one mean free path λ, which isn't calculated. Correlations that make electrons heavier are left out."], "structure": {"cell": {"a": 3.32, "c": 14.589}, "sites": [["Sc", "1a", 0, 0, 0], ["Sc", "1a", 0, 0, 0.34], ["Sc", "1b", "1/3", "2/3", 0.5062], ["Nb", "1b", "1/3", "2/3", 0.836], ["Sn", "1a", 0, 0, 0.6785], ["Sn", "1b", "1/3", "2/3", 0.1688], ["C", "1c", "2/3", "1/3", 0.4239], ["C", "1c", "2/3", "1/3", 0.9139]], "relaxed_in": "r²SCAN", "starting_structure": "a calculated one from the Open Quantum Materials Database"}, "values": {"plasma_frequency_eV": 3.64, "rms_fermi_velocity_1e5_m_per_s": 3.73, "resistivity_times_mean_free_path_1e-16_ohm_m2": 17.1, "lowest_plasma_frequency_eV": 1.63, "highest_plasma_frequency_eV": 4.31, "resistivity_times_mean_free_path_along_best_axis_1e-16_ohm_m2": 12.9, "resistivity_times_mean_free_path_along_worst_axis_1e-16_ohm_m2": 49.2}, "ground_state": {"method": "r²SCAN", "program": "dft", "energy_above_hull_meV_per_atom": 37, "magnetic_order": "none"}, "notes_on_the_results": {"notes": ["The plasma frequency is 4.31 eV in the ab plane and 1.63 along c, with a root mean square of 3.64. On their own k-mesh, these sums have 0.63 states per eV and atom at the Fermi level.", "The resistivity times λ is 12.9 × 10⁻¹⁶ Ω m² in the ab plane and 49.2 along c, with a harmonic mean of 17.1."]}, "run_times": {"this_property": ["r²SCAN single point with band energies (8 atoms, 432 k-points, bands at 88 k-points): 22 s on 4 vCPUs (AMD EPYC).", "r²SCAN single point with band energies, 4 runs (8 atoms, 432 k-points): from 12 s (bands at 182 k-points) to 16 s (bands at 320 k-points) on 16 vCPUs (AMD EPYC), summing to 57 s.", "BoltzTraP2, band interpolation and Boltzmann transport, 3 runs (8 atoms, 6 bands): from 6 s (88 irreducible k-points) to 7 s (423 irreducible k-points) on 4 vCPUs (AMD EPYC), summing to 19 s.", "Together these used 18 vCPU-minutes."]}}